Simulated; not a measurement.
{"formula": "Zn4V2O9", "space_group": "P2_1", "property": "Seebeck coefficient against doping and temperature", "of": {"carriers": "electrons"}, "method": {"name": "Boltzmann equation at a constant relaxation time, on r²SCAN's bands with spin–orbit coupling", "program": "The DFT code and BoltzTraP2 26.3.1", "known_error": "In our only tests with gaps over 1 eV in r²SCAN, on three oxides and TiCoSb, whose gaps reach 2.2 eV, it fell short of all 14 measured coefficients, typically by a third. Our checks add no k-points between the lines that a note describes, so a value can occasionally be off by several times what they show, above all where many bands cross near an edge, as in a supercell."}, "notes": ["Each mass is that of one parabolic band with as many electrons and the same conductivity or Seebeck coefficient.", "The values without an axis are for grains of all orientations side by side. In so low a symmetry the axes are the conductivity's principal ones, which are found anew at each doping and temperature.", "While one sign of carrier conducts, the coefficient depends on how the relaxation time changes with energy, and not on its length. The second set of values has scattering in proportion to the density of states, which in doped crystals missed measurements by more, nearly always falling short, and sometimes had the wrong sign.", "The highest power factor is sought among the dopings of 10¹⁷ to 10²¹ per cm³ that give the coefficient the carriers' own sign, and leave the Fermi level within 0.5 eV of the gap.", "Doping only moves the Fermi level in the static crystal's bands, which is crude at 10²¹ per cm³. Phonon drag and polarons are left out, and whether the crystal can be so doped or so heated isn't calculated.", "The remaining notes are on the crystal's structure and ground state.", "In our tests on thirteen oxides of pentavalent V, the gap in r²SCAN was from 13% narrower than the measured one to 30% wider, and more often wider."], "structure": {"cell": {"a": 9.668, "b": 8.135, "c": 10.326, "beta": 117.27}, "sites": [["Zn", "2a", 0.0635, 0, 0.2366], ["Zn", "2a", 0.0664, 0.3882, 0.2273], ["Zn", "2a", 0.1936, 0.7517, 0.0823], ["Zn", "2a", 0.2518, 0.0068, 0.7402], ["Zn", "2a", 0.2607, 0.3816, 0.7376], ["Zn", "2a", 0.285, 0.7031, 0.3885], ["Zn", "2a", 0.3976, 0.4536, 0.2069], ["Zn", "2a", 0.4403, 0.0301, 0.2824], ["V", "2a", 0.0425, 0.7037, 0.5565], ["V", "2a", 0.144, 0.1748, 0.0035], ["V", "2a", 0.3598, 0.1894, 0.5202], ["V", "2a", 0.4678, 0.6776, 0.9696], ["O", "2a", 0.0115, 0.1824, 0.0794], ["O", "2a", 0.0581, 0.878, 0.6616], ["O", "2a", 0.0796, 0.5307, 0.6683], ["O", "2a", 0.0716, 0.3144, 0.8707], ["O", "2a", 0.131, 0.1964, 0.6013], ["O", "2a", 0.1377, 0.9768, 0.9455], ["O", "2a", 0.1848, 0.718, 0.5096], ["O", "2a", 0.1863, 0.1892, 0.3658], ["O", "2a", 0.2214, 0.5411, 0.2342], ["O", "2a", 0.2591, 0.8911, 0.2555], ["O", "2a", 0.3205, 0.2277, 0.1486], ["O", "2a", 0.3456, 0.195, 0.8852], ["O", "2a", 0.3461, 0.6294, 0.0454], ["O", "2a", 0.3825, 0.3713, 0.6076], ["O", "2a", 0.3972, 0.0253, 0.6404], ["O", "2a", 0.4154, 0.8555, 0.878], ["O", "2a", 0.4482, 0.5263, 0.8454], ["O", "2a", 0.4987, 0.1765, 0.4597]], "relaxed_in": "r²SCAN", "starting_structure": "a measured one from the Crystallography Open Database"}, "values": {"net_doping_per_cm3": [1e+18, 1e+19, 1e+20, 1e+21], "seebeck_coefficient_microvolt_per_K": {"300 K": [-661, -462, -264, -67], "600 K": [-705, -507, -308, -104], "900 K": [-735, -536, -338, -137]}, "seebeck_coefficient_with_scattering_by_density_of_states_microvolt_per_K": {"300 K": [-664, -465, -268, -85], "600 K": [-709, -510, -311, -102], "900 K": [-729, -530, -331, -124]}, "seebeck_coefficient_by_axis_microvolt_per_K": {"best conducting": {"300 K": [-674, -475, -277, -82], "600 K": [-714, -516, -316, -108], "900 K": [-736, -538, -338, -133]}, "second": {"300 K": [-636, -438, -237, -25], "600 K": [-677, -479, -279, -79], "900 K": [-718, -519, -321, -128]}, "third": {"300 K": [-662, -463, -264, -49], "600 K": [-721, -523, -325, -143], "900 K": [-782, -584, -386, -202]}}, "conductivity_over_relaxation_time_1e18_per_ohm_m_s": {"300 K": [0.0066, 0.065, 0.64, 5.4], "600 K": [0.0052, 0.052, 0.51, 4.2], "900 K": [0.0038, 0.038, 0.37, 3.0]}, "conductivity_over_relaxation_time_by_axis_1e18_per_ohm_m_s": {"best conducting": {"300 K": [0.012, 0.12, 1.2, 12], "600 K": [0.011, 0.11, 1.1, 9.3], "900 K": [0.0079, 0.079, 0.78, 6.5]}, "second": {"300 K": [0.0064, 0.064, 0.62, 3.6], "600 K": [0.0041, 0.041, 0.39, 2.6], "900 K": [0.0027, 0.026, 0.26, 1.9]}, "third": {"300 K": [0.0011, 0.011, 0.11, 0.88], "600 K": [0.0009, 0.009, 0.089, 0.76], "900 K": [0.00076, 0.0076, 0.075, 0.69]}}, "fermi_level_above_the_conduction_band_bottom_eV": {"300 K": [-0.15, -0.09, -0.02, 0.08], "600 K": [-0.34, -0.22, -0.09, 0.06], "900 K": [-0.55, -0.37, -0.19, 0.02]}, "conductivity_mass_in_electron_masses": {"300 K": [4.3, 4.3, 4.4, 5.3], "600 K": [5.4, 5.4, 5.5, 6.7], "900 K": [7.5, 7.5, 7.6, 9.3]}, "seebeck_mass_in_electron_masses": {"300 K": [3.7, 3.6, 3.5, 2.3], "600 K": [2.6, 2.6, 2.5, 1.9], "900 K": [2.2, 2.2, 2.1, 1.8]}, "highest_power_factor_over_relaxation_time_1e10_W_per_m_K2_s": {"300 K": 5.3, "600 K": 6.7, "900 K": 6.7}, "doping_at_that_power_factor_per_cm3": {"300 K": 3e+20, "600 K": 4e+20, "900 K": 5e+20}, "seebeck_coefficient_at_that_power_factor_microvolt_per_K": {"300 K": -181, "600 K": -193, "900 K": -194}, "gap_of_these_bands_eV": 2.72}, "ground_state": {"method": "r²SCAN", "program": "dft", "energy_above_hull_meV_per_atom": 8, "magnetic_order": "none"}, "notes_on_the_results": {"notes": ["The bands have a gap of 2.72 eV, against a gap of 2.72 eV without spin–orbit coupling.", "Within 0.3 eV of their bottom, the conduction bands have minima at the zone-boundary point k = (0.5, 0, −0.5) (one valley), at the zone-boundary point k = (0, 0, 0.5) (one valley, 0.18 eV higher), at the zone-boundary point k = (0.5, 0, 0) (one valley, 0.25 eV higher), at a point near k = (0.38, 0, 0.15) (2 valleys, in one spin–orbit branch, 0.28 eV higher) and further off at other points. Here k is in the reciprocal axes of the conventional cell. Valleys with a barrier of under 15 meV between them count as one. Where the coupling parts the spins, a valley that is named for a point may lie beside it. Where two bands cross, the interpolation can make the crossing look like a valley.", "The sums count the calculated bands' states within 1.2 eV of the band edges, with BoltzTraP2's limit on the Fermi function's argument (fd._FD_XMAX) set to 60. For the second set, our script finds the mean squared velocity at each energy in bins of 0.005 meV, on up to eight randomly shifted k-meshes.", "BoltzTraP2 interpolated the bands from 401 k-points that symmetry leaves distinct, and misses further points near the edges by about 1 meV. The crystal's lattice planes lie up to 9.2 Å apart, so each k-point near a band edge was put on a line of 16 across the zone, at right angles to those planes. As a check, the sums were repeated with lines of half as many, and with a Fourier series that is smoother from one line to the next, each time with other random shifts. That changes the given tables of Seebeck coefficients and conductivities by 2% or less, with a coefficient's size taken as at least 86 μV/K and at most 500."]}, "run_times": {"this_property": ["r²SCAN+SOC single point with band energies, 3 runs (60 atoms, 16 k-points): from 3.9 min to 7.4 min (both of those: bands at 42 k-points) on 16 vCPUs, summing to 16 min.", "r²SCAN+SOC single point with band energies, 5 runs (60 atoms, 16 k-points): from 9.2 min to 21 min (both of those: bands at 66 k-points) on 16 vCPUs (Intel Xeon), summing to 80 min.", "BoltzTraP2, band interpolation and Boltzmann transport, 3 runs (60 atoms, 82 bands): from 37 s (205 irreducible k-points) to 60 s (401 irreducible k-points) on 4 vCPUs, summing to 2.4 min.", "BoltzTraP2, band interpolation and search for valleys (60 atoms, 82 bands, 78 irreducible k-points): 2 s on 4 vCPUs (AMD EPYC).", "Together these used 26 vCPU-hours."]}}